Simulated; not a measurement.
{"formula": "Ta2WCr", "space_group": "P4/mmm", "property": "electric field gradients and quadrupole couplings", "method": {"name": "r²SCAN", "program": "dft", "known_error": "In our tests on 74 crystals, none a known magnet or with a U, 83 quadrupole couplings lay typically 10% from the measured ones, but small ones can be far off, and in four salts with nearly degenerate d orbitals Fe's Mössbauer splittings were mostly 1.6 to 3 times too large."}, "notes": ["The gradients are for atoms at rest. Vzz is the tensor's principal value of largest size. A coupling is the size of eQVzz/h, for the isotope's tabulated quadrupole moment Q (Stone, IAEA, INDC(NDS)-0833, 2021).", "Spin–orbit coupling is left out, which can move the gradients at and beside Ta and W. In our tests it moved some heavy elements' by next to nothing, and Bi's in Bi₂Se₃ by over half.", "We haven't compared a gradient at W with measurement, so the known error doesn't cover it.", "The gradients are those of the magnetic state, whose order, uneven filling of the orbitals or slight distortion can give a site a gradient or an asymmetry that the structure's symmetry forbids. Where it makes a site's atoms differ, the largest is given. An NQR line leaves out the hyperfine field of that order, which would split it.", "The remaining notes are on the crystal's structure and ground state.", "r²SCAN puts the magnetic metals Cr, Fe and Co too low in energy beside many of their compounds, so one that has been made can seem unstable, most of all where that element is among its competing phases.", "r²SCAN can give a metal moments that are too large, or that the real one lacks, and can choose the wrong order."], "caution": "Some of these results are doubtful; see the notes after them.", "values": {"sites": {"Ta": {"Vzz_1e21_V_per_m2": null}, "W": {"Vzz_1e21_V_per_m2": 1.57, "asymmetry": 0.0}, "Cr": {"Vzz_1e21_V_per_m2": -0.5, "asymmetry": 0.0, "Vzz_axis": "along c", "isotope": "53Cr", "quadrupole_coupling_size_MHz": 1.8, "highest_NQR_line_MHz": 0.898}}}, "structure": {"cell": {"a": 3.168, "c": 6.326}, "sites": [["Ta", "2g", 0, 0, 0.2582], ["W", "1c", 0.5, 0.5, 0], ["Cr", "1d", 0.5, 0.5, 0.5]], "relaxed_in": "r²SCAN", "starting_structure": "a calculated one from the Alexandria database"}, "ground_state": {"method": "r²SCAN", "program": "dft", "energy_above_hull_meV_per_atom": 77, "magnetic_order": "antiferromagnetic"}, "notes_on_the_results": {"notes": ["In 10²¹ V/m², Vzz comes out as +0.16 (asymmetry 0.00) at Ta. That isn't given as a value, since it changes much with the k-points.", "By Löwdin's projections, Cr's d orbitals hold 5.24 electrons, and dxy + dx²−y² − (dxz + dyz)/2 − dz² is −0.01, with z along the axis of Vzz. These counts move charge from anions to cations, so they compare only between sites with like neighbours, and to about 0.03 electron. A positive imbalance makes Vzz more positive, but uneven p orbitals, which aren't counted, often outweigh it.", "At W, a coarser mesh of k-points may change the gradient by up to a quarter, or by 0.04 × 10²¹ V/m² where it is small."]}, "run_times": {"this_property": ["r²SCAN single point with electric field gradients, 2 runs (8 atoms, spin-polarised): 22 s (1,452 k-points) and 36 s (3,240 k-points) on 16 vCPUs (AMD EPYC).", "r²SCAN single point (8 atoms, 1,734 k-points, spin-polarised): 30 s on 16 vCPUs (AMD EPYC).", "Together these used 23 vCPU-minutes."]}}